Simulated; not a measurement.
{"property": "XPS core-level shifts at a defect", "host": "wurtzite ZnO", "formula": "ZnO", "space_group": "P6_3mc", "defect": "Ge on a site of Zn", "symbol": "Ge_Zn(+2)", "charge": 2, "series": ["Core-level shifts of the host's atoms around a guest on a site of Zn in wurtzite ZnO"], "method": "Every value is calculated by DFT, and not measured, in the plane-wave PAW program VASP 6.6.1. The cell has 140 sites, on a lattice from r²SCAN in our DFT code, with one mean-value k-point, a cutoff of 410 eV, a finer grid for the density than usual and the PAW files Ge_d_GW, O and Zn. The start is the lowest state of this charge in an earlier search of many sites, shapes and spins, in r²SCAN and HSE06. Its relaxation is in the meta-GGA r²SCAN, as a closed shell. That state's bonds, charges and core levels are used to choose at most three atoms, within 5.5 Å of the defect. On that structure, r²SCAN, the screened hybrid HSE06 and the GGA PBEsol give each one's binding energy as the difference of two total energies (ΔSCF), without and with a whole core hole. Its electron leaves the cell, the valence electrons relax, and the atoms and the other core electrons are held. The hole has no spin, and there is no spin–orbit coupling. Such an energy holds a constant of the PAW file, so only its shift is given, from a reference in the same supercell. Our own code aligns each cell with the perfect one by its far atoms' core levels, and takes out the potential of a charged defect's images, as Kumagai and Oba's point charges (Phys. Rev. B 89, 195205) in the crystal's calculated static permittivity. Bader charges are from critic2, with the smooth valence density summed in the whole density's basins, so they can differ from all-electron ones. The warm-ups start from neutral atoms' density, which in a charged cell draws a harmless warning from VASP's mixer (BRMIX).", "definitions": "A positive shift is to a higher binding energy. It's that between two peaks of one sample, with one Fermi level, in the limit of few defects. A defect that moves the Fermi level also moves all the peaks together, which isn't counted. A charged defect's own potential is counted, with no screening by free carriers or by a nearby defect of the other sign. The initial-state part is from the Kohn–Sham core level in the ground state, and the screening part is the rest, which is negative where the electrons screen the hole better than at the reference. The final state is the one that an SCF with a closed shell reached, and there are no satellites, widths or intensities. Few atoms lie beside a dilute defect, so a shift doesn't show that its peak could be seen. A small v is a vacancy.", "lab_check": "This method missed its lab check, whose mark was a mean miss of 25%. On 36 shifts of a host's atom with one or two known bonds changed, r²SCAN's mean miss was 0.63 eV, or 56% of the measured shifts' mean size (59% in HSE06 and 52% in PBEsol). Of the 34 that were measured at 0.3 eV or more, it gave 33 the right sign and 1 almost no shift, but it gave the smaller shift of Si–H in silicon the wrong sign. All are lines of O, C, Si, Ge or As, so no metal's line was checked, and none was measured at a lone defect in a bulk crystal. They are of the same bond at a surface, at an interface or in a film, where its strain, screening and charge differ. Our shift was too large in 13 of the 14 where our defect was charged (mostly O–H), and too small in 15 of the 22 where it was neutral. On 6 shifts between two forms of a guest, mostly in heavily doped or implanted samples, r²SCAN's mean miss was 2.55 eV (89%), with every sign right. Most of that miss is from two shifts in SiO₂ between forms of opposite charge, which it made about 2.5 times too large.", "known_error": "In our tests in r²SCAN, a cell about twice as large moved 35 shifts at 16 charged defects by a mean 0.02 eV (1.5% of their mean size) and at most 0.08, and 12 shifts at 6 neutral ones by a mean 0.04 eV (6%) and at most 0.15, at a deep defect in silicon. A cutoff of 600 eV with harder PAW files for the light elements moved 20 shifts by a mean 0.01 eV (0.7%). Like atoms' core levels in the perfect cells differ by up to 0.04 eV, and mostly by under 0.01, so a shift of under 0.1 eV means little. Searching 47 defects again, with three times the random moves, found a state that was over 0.1 eV lower at 5 of their 154 stable charges (3%), all in oxides.", "notes": ["Ge's own line isn't given, as this defect is the reference for Ge's other forms in this crystal."], "lines": [{"line": "O 1s", "atom": "O4", "which": "the O whose bonds the defect changes most, or one of several such, which is on or near a site of its own, 1.8 Å from the nearest part of the defect", "neighbours_in_r²SCAN": "1 Ge at 1.79 Å and 3 Zn at 2.11 to 2.13 Å", "Bader_charge_in_r²SCAN_e": -1.28, "against": "the line of O in the perfect crystal", "shift_eV": {"r²SCAN": 2.05, "HSE06": 2.19, "PBEsol": 1.91}, "agreement_between_methods": "The three methods agree on the sign. They span 0.28 eV, or 14% of their mean size.", "parts_in_r²SCAN_eV": {"initial_state": 2.01, "screening": 0.04}, "alignment_and_images_included_in_r²SCAN_eV": 0.75, "reference_sites_in_r²SCAN": [{"neighbours": "4 Zn at 1.97 to 1.98 Å", "Bader_charge_e": -1.27}]}, {"line": "Zn 2p", "atom": "Zn18", "which": "of the Zn at and around the defect, the one with the largest initial-state shift, which is on or near a site of its own, 3.3 Å from the nearest part of the defect", "neighbours_in_r²SCAN": "4 O at 1.93 to 2.11 Å", "Bader_charge_in_r²SCAN_e": 1.28, "against": "the line of Zn in the perfect crystal", "shift_eV": {"r²SCAN": 1.06, "HSE06": 1.1, "PBEsol": 1.01}, "agreement_between_methods": "The three methods agree on the sign. They span 0.09 eV, or 9% of their mean size.", "parts_in_r²SCAN_eV": {"initial_state": 1.07, "screening": -0.01}, "alignment_and_images_included_in_r²SCAN_eV": 0.72, "reference_sites_in_r²SCAN": [{"neighbours": "4 O at 1.97 to 1.98 Å", "Bader_charge_e": 1.27}]}], "structure_in_r²SCAN": {"shape": "One Ge lies on a 4-fold site of Zn, with 4 O at 1.79 Å.", "largest_force_eV_per_Å": 0.03, "triplet_above_the_closed_shell_at_this_structure_and_k_point_eV": 1.98, "nearest_and_most_shifted_atoms": {"columns": "atom, x, y and z (Å from the defect's middle), Bader charge (e), and initial-state shift (eV; O 1s and Zn 2p) from its own site in the perfect crystal, or for one of the defect's own atoms from its reference", "rows": ["Ge1 0.000 0.000 0.000 +2.38 –", "O2 0.000 1.693 -0.570 -1.28 +2.00", "O3 -1.467 -0.847 -0.568 -1.28 +2.00", "O4 1.468 -0.847 -0.568 -1.28 +2.01", "O5 0.000 -0.001 1.793 -1.28 +1.99", "O6 0.000 -0.002 -3.212 -1.27 +0.90", "Zn7 1.670 -0.967 2.632 +1.28 +1.06", "Zn8 -1.671 -0.967 2.633 +1.28 +1.06", "Zn9 0.001 1.928 2.636 +1.28 +1.06", "Zn10 1.626 -0.938 -2.685 +1.28 +1.04", "Zn11 -1.628 -0.939 -2.685 +1.28 +1.04", "Zn12 -0.001 1.876 -2.688 +1.28 +1.04", "Zn13 -1.675 2.832 0.020 +1.28 +1.05", "Zn14 1.676 2.833 0.021 +1.28 +1.05", "Zn15 1.617 -2.867 0.020 +1.28 +1.05", "Zn16 -1.616 -2.868 0.017 +1.28 +1.05", "Zn17 3.295 0.031 0.024 +1.28 +1.06", "Zn18 -3.296 0.032 0.025 +1.28 +1.07"]}, "primitive_cell_Å": ["3.2354 0.0000 0.0000", "-1.6177 2.8020 0.0000", "0.0000 0.0000 5.2115"], "supercell_matrix": [[2, 4, -1], [1, -3, -1], [-4, -3, -1]], "nearest_image_Å": 12.4}, "run_times": ["r²SCAN relaxation in VASP, with core levels and a triplet's single point (140 atoms): 2,493 s on 16 vCPUs (AMD EPYC).", "r²SCAN relaxation of the perfect cell in VASP, with core levels (140 atoms): 606 s on 16 vCPUs (AMD EPYC).", "r²SCAN single point in VASP, and its Bader charges in critic2, 2 runs (140 atoms): 421 to 525 s each on 16 vCPUs (AMD EPYC).", "r²SCAN single points without a core hole and with each, in VASP, from a semilocal warm-up, 3 runs (140 atoms): 648 to 2,038 s each on 16 vCPUs (AMD EPYC, Intel Xeon).", "HSE06 single point without a core hole, in VASP, from a semilocal warm-up, 2 runs (140 atoms): 999 to 1,627 s each on 16 vCPUs (Intel Xeon).", "HSE06 single point with a core hole, in VASP, from a semilocal warm-up, 4 runs (140 atoms): 1,057 to 2,193 s each on 16 vCPUs (AMD EPYC, Intel Xeon).", "PBEsol single points without a core hole and with each, in VASP, from a semilocal warm-up, 3 runs (140 atoms): 512 to 590 s each on 16 vCPUs (AMD EPYC, Intel Xeon).", "PBEsol single point without a core hole, in VASP, from a semilocal warm-up (140 atoms): 241 s on 16 vCPUs (AMD EPYC)."]}